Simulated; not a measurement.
{"step": "CH3F* → CH3* + F*", "face": "Mo(110)", "about": "Part of a network of reactions for the thermal atomic layer deposition of Mo on itself. The slab was cut from the crystal at rev-vdW-DF2's lattice (a = 3.149 Å), and is 6.7 Å thick, with its lowest 50% of atoms held. In rev-vdW-DF2's tests of this slab with Cl, CO and an adatom, a finer k-mesh than the energies' moved an energy of adsorption by up to 0.03 eV (1.5%), a wider cell (where the site was the same) by 0.02 eV (0.8%), and more held layers by 0.02 eV (0.9%), where the percentages are of those energies' mean size. ", "method": "Plane-wave PAW DFT in our DFT code. rev-vdW-DF2 made the structures and vibrations, from starts that learned potentials proposed, and r²SCAN+rVV10, optB88-vdW and RPBE are single points on those structures. optB88-vdW is close kin to rev-vdW-DF2, so their agreement shows little, and RPBE has no dispersion, so it binds large fragments too weakly. A star marks what is adsorbed. Each fragment is alone in its cell on a clean face, where a film that grows is crowded and rough. Energies are electronic, with no zero-point energy unless they say so. The slab is Mo64, with its lowest 32 atoms held, in a cell of 1.12 nm² by 25 Å, with a dipole correction. Its k-mesh is 2×2 shifted for structures and 3×3 for energies, which are extrapolated from a Gaussian smearing of 0.2 eV. Each energy had a search for lower electronic states. rev-vdW-DF2's also tested for a magnet, and the other methods have spin only where it found one. Wavenumbers are with the slab held still, so by the reduced mass the stretch of a bond to one of its atoms is too low, by up to about half where that atom is much the lighter. Reactants and products are each at their lowest found, and apart, from runs that aren't among those timed here. Free molecules and solids were relaxed in rev-vdW-DF2 too, in cells and meshes of their own, and each method has one cutoff for them and the slab. Atoms count as bonded within 1.22 times the sum of their covalent radii plus 0.1 Å, and hollows of different stacking aren't told apart.", "search": "The learned potential PET-MAD began 18 scans and 40 guesses with the bonds half made, and refined the lowest, which it also tried at 24 other places. Another learned potential climbed from 32 copies of the lowest tops. DFT tried 4 of the lowest paths, and a lower one may exist. Moves between sites and conformers are taken to be faster than the step. One calculator jumped between all these structures, which is the likely cause of any warning on its trajectory's energy.", "known_errors": ["Against 15 barriers of small molecules on Ru, Rh, Ir and NiAl, derived from measurements (three are those of functionals that match molecular beams, one of them RPBE), the mean absolute error was 0.41 eV (46% of the mean size) in rev-vdW-DF2, 0.50 (55%) in r²SCAN+rVV10, 0.35 (39%) in optB88-vdW and 0.16 (18%) in RPBE. On average rev-vdW-DF2 put the 7 from the gas 0.56 eV (77%) too low, the 5 splittings on the surface 0.29 eV (31%) too low and the 3 recombinations 0.28 eV (22%) too high. In rev-vdW-DF2, 29 differences between them of over 0.2 eV (0.87 on average) were 58% off, and 86% had the right sign. So rev-vdW-DF2 missed our pass mark (0.2 eV and 25%, with differences under 50% off and 85% right in sign). RPBE met it. Trends between faces are barely tested. No measured case had a halogen, a precursor or a large ligand, or was on Mo or a silicide.", "A random 162 steps were searched again on PET-MAD alone, about three times as hard and from another seed. In rev-vdW-DF2 its top was over 0.1 eV lower (about 14% of a typical barrier) in 24, and that much higher in 11. Only 10 of the lower ones were converged saddles that lead to the products, and those were at most 0.5 eV lower.", "As a test of the program alone, VASP made r²SCAN+rVV10 single points on the same structures for 1099 steps of smaller fragments without spin. Its barriers differed from our DFT code's by a mean 0.004 eV (0.6% of their mean size), and by at most 0.03."], "outcome": "The top is a saddle that was converged on DFT's forces, with a negative curvature along its mode. DFT relaxations from its two sides gave the structures before and after it. Those could stop at 0.05 eV/Å, so either may be a shelf and no true minimum.", "top_above_the_reactants_eV": {"rev-vdW-DF2": 0.7, "r²SCAN+rVV10": 0.73, "optB88-vdW": 0.65, "RPBE": 0.8, "range": "0.15 eV, 21% of their mean size (0.08 eV without RPBE)"}, "top_above_the_free_molecule_eV": {"rev-vdW-DF2": 0.36, "r²SCAN+rVV10": 0.27, "optB88-vdW": 0.27, "RPBE": 0.88, "range": "0.61 eV, 137% of their mean size (0.09 eV without RPBE)", "signs": "agree"}, "reaction_energy_eV": {"rev-vdW-DF2": -2.29, "r²SCAN+rVV10": -2.52, "optB88-vdW": -2.24, "RPBE": -1.89, "range": "0.63 eV, 28% of their mean size (0.28 eV without RPBE)", "signs": "agree"}, "rates": {"about": "By transition-state theory, at kT/h over the highest in free energy of the top and the two sides, with no tunnelling, diffusion or count of equivalent paths. Where two fragments meet, a constant is per site, and is to be multiplied by both coverages. The adsorbate's atoms vibrate harmonically on a rigid slab, with imaginary modes and those under 50 cm⁻¹ raised to that, which understates the entropy of what is loosely bound.", "°C": [200, 300, 400], "forward": {"rev-vdW-DF2_zero_point_change_to_the_top_eV": -0.12, "rev-vdW-DF2_prefactor_over_the_top_at_300_°C_per_s": "7.6e+12", "log10_rate_constant_per_s": {"rev-vdW-DF2": [6.6, 7.8, 8.6], "r²SCAN+rVV10": [6.3, 7.5, 8.4], "optB88-vdW": [7.1, 8.1, 8.9], "RPBE": [5.5, 6.9, 7.8], "range": [1.6, 1.2, 1.1], "range_without_RPBE": [0.8, 0.6, 0.5]}}, "backward": {"rev-vdW-DF2_zero_point_change_to_the_top_eV": 0.02, "rev-vdW-DF2_prefactor_over_the_top_at_300_°C_per_s": "5.3e+14", "log10_rate_constant_per_s": {"rev-vdW-DF2": [-17.3, -11.7, -7.7], "r²SCAN+rVV10": [-20.1, -14.0, -9.6], "optB88-vdW": [-16.3, -10.8, -7.0], "RPBE": [-14.2, -9.0, -5.4], "range": [5.9, 5.0, 4.2], "range_without_RPBE": [3.8, 3.2, 2.6]}}, "from_the_gas": {"about": "Of an ideal gas that is trapped at every collision, and then either leaves or takes this step, on 15 sites a nm².", "collisions_per_site_and_s_at_10_Pa": [14000.0, 13000.0, 12000.0], "log10_chance_per_collision": {"rev-vdW-DF2": [-5.0, -4.3, -3.7], "r²SCAN+rVV10": [-4.1, -3.5, -3.1], "optB88-vdW": [-4.1, -3.5, -3.1], "RPBE": [-10.5, -8.8, -7.6], "range": [6.4, 5.3, 4.5], "range_without_RPBE": [0.9, 0.8, 0.6]}}}, "in_rev-vdW-DF2": {"apart": {"CH3F*": "F to 1 Mo", "CH3*": "C to 3 Mo", "F*": "F to 3 Mo"}, "along_the_path": {"before": {"eV_against_the_top_on_the_structures_mesh": -0.65, "parting_C1–F5_Å": 1.43, "bonded": "F to 1 Mo"}, "top": {"eV_against_the_top_on_the_structures_mesh": 0.0, "parting_C1–F5_Å": 1.9, "bonded": "F to 2 Mo"}, "after": {"eV_against_the_top_on_the_structures_mesh": -3.04, "parting_C1–F5_Å": 3.4, "bonded": "C to 3 Mo; F to 2 Mo"}}, "at_the_top": {"bonds_to_the_slab_Å": {"F5–Mo(s)": [2.26, 2.29]}, "own_bonds_Å": {"C1–H2": 1.09, "C1–H3": 1.09, "C1–H4": 1.09}, "bader_charge_e": -0.37, "bader_charges_e": {"C1": 0.08, "H2": 0.08, "H3": 0.07, "H4": 0.07, "F5": -0.67}, "work_function_eV": {"clean": 4.84, "with_it": 4.31}, "d_band_centre_of_the_bonded_atoms_when_clean_eV": -0.21, "moment_of_the_cell_μB": 0.31, "largest_move_of_a_slab_atom_Å": 0.08, "wavenumbers_cm-1": "499i 39 57 65 121 175 253 664 670 992 1368 1370 3016 3184 3199", "structure_Å": "C1 0.00 0.00 3.41; H2 -0.86 -0.01 4.07; H3 0.63 -0.89 3.35; H4 0.45 0.96 3.16; F5 -1.01 -0.26 1.81; Mo(s) -1.32 1.15 0.04; Mo(s) -0.29 -1.46 0.04"}}, "notes": ["No barrier was sought between the gas and its adsorbed state."], "run_times": ["a search for a fragment's poses with the learned potential PET-MAD (69 atoms): 370 s on 16 vCPUs (AMD EPYC).", "a search for a step's saddles with the learned potential PET-MAD (69 atoms): 1,242 s on 16 vCPUs (AMD EPYC).", "rev-vdW-DF2 search for a saddle and its ends in our DFT code, with the learned potential PET-MAD choosing the steps, 3 runs (69 atoms): 712 to 1,850 s each on 16 vCPUs (AMD EPYC).", "rev-vdW-DF2 relaxation of a slab in our DFT code (64 atoms): 29 s on 16 vCPUs (AMD EPYC).", "rev-vdW-DF2 single point on a slab in our DFT code, with a search for lower electronic states, 4 runs (64 to 69 atoms): 20 to 663 s each on 16 vCPUs (AMD EPYC).", "r²SCAN+rVV10 single point on a slab in our DFT code, with a search for lower electronic states, 3 runs (64 to 69 atoms): 166 to 442 s each on 16 vCPUs (AMD EPYC).", "optB88-vdW single point on a slab in our DFT code, with a search for lower electronic states, 3 runs (64 to 69 atoms): 41 to 357 s each on 16 vCPUs (AMD EPYC).", "RPBE single point on a slab in our DFT code, with a search for lower electronic states, 3 runs (64 to 69 atoms): 45 to 284 s each on 16 vCPUs (AMD EPYC).", "searches for saddles and their ends with a learned potential, and not DFT (69 atoms): 5 s on one shared H100.", "rev-vdW-DF2 force constants of an adsorbate by finite differences in our DFT code, 2 runs (69 atoms): 616 to 1,069 s each on 16 vCPUs (AMD EPYC)."]}